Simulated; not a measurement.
{"formula": "NpF5", "space_group": "I4/m", "property": "altermagnetism and spin splitting", "method": {"name": "r²SCAN+rVV10", "program": "dft", "known_error": "Its classing of a given order agreed with a second analysis for all 137 antiferromagnets in our tests, so it is as sure as the calculated order and structure."}, "notes": ["These values belong to the calculated collinear order, which may well not be the real one, and another order would have others.", "The values leave out spin–orbit coupling.", "The remaining notes are on the crystal's structure and ground state.", "A partly filled 5f shell has several states in r²SCAN, and a calculation can end in one that is up to 0.1 eV per atom above the lowest, with another gap and another ranking of the magnetic orders.", "The moments on neptunium are the spins alone, without the orbital moment, which opposes the spin and is usually as large or larger. The real moments on neptunium, and their order, may be quite different, or they may vanish.", "r²SCAN puts the filled 5f levels of neptunium too high and the empty ones too low, so the real gap may be much wider than r²SCAN's, as it was by 1.5 to 2 eV in our tests of three dioxides.", "r²SCAN+rVV10 can choose the wrong magnetic order, or give one to a crystal that really has none."], "caution": "The crystal's structure or ground state is in some doubt; see the notes after the results.", "values": {"is_altermagnet": false, "largest_spin_moment_within_a_sphere_μB": 1.74}, "structure": {"cell": {"a": 6.332, "c": 4.464}, "sites": [["Np", "2a", 0, 0, 0], ["F", "2b", 0, 0, 0.5], ["F", "8h", 0.1107, 0.2969, 0]], "relaxed_in": "r²SCAN+rVV10", "starting_structure": "a calculated one from the Alexandria database"}, "ground_state": {"method": "r²SCAN+rVV10", "program": "dft", "energy_above_hull_meV_per_atom": 22, "magnetic_order": "antiferromagnetic"}, "notes_on_the_results": {"notes": ["In the calculated order, spins are opposed in all of the Np–Np pairs at 4.46 Å and in half at 5.00 Å. The real crystal's pattern can be another.", "It isn't an altermagnet, since a translation takes one spin's atoms to the other's, which makes the two spins' bands the same at every k-point. None of the orders that were searched is one.", "The remaining notes are on the crystal's structure and ground state.", "Learned potentials relaxed some other structures of this formula and put them higher, and DFT didn't calculate them, so one may still be lower.", "In its magnetic order, a distortion strains the crystal by up to 1.3% and shifts atoms by up to 0.02 Å, which is averaged out in the structure that is given."]}}